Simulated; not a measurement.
{"formula": "Ba3Mg7Zn4", "space_group": "C2/m", "property": "Bader charges", "method": {"name": "r²SCAN, with Bader's analysis of the density", "program": "our DFT code", "known_error": "In our tests on over 100 crystals, our DFT code's and VASP's mean charges of an element differed by 0.01 e in the median, and by about 0.3 e at most, in perchlorates, where our DFT code's match a calculation with all the electrons."}, "notes": ["Sites are numbered by element in the order of the structure's list, and are given only where an element's atoms differ by 0.05 e or more.", "A Bader charge is not an oxidation state: in a salt it's usually smaller, and in an alloy it also counts how the atoms share the space.", "Our own script averages the atoms' charges, and gives any maximum of the density on a bond between two like atoms of a non-metal or metalloid to those atoms.", "Electrons between the atoms, as in an electride, count as an atom's unless the density has a maximum there."], "structure": {"cell": {"a": 17.807, "b": 4.97, "c": 10.14, "beta": 122.62}, "sites": [["Ba", "2a", 0, 0, 0], ["Ba", "4i", 0.3011, 0, 0.2964], ["Mg", "2c", 0, 0, 0.5], ["Mg", "4i", 0.1533, 0, 0.4275], ["Mg", "4i", 0.3251, 0, 0.9794], ["Mg", "4i", 0.4956, 0, 0.693], ["Zn", "4i", 0.1243, 0, 0.8321], ["Zn", "4i", 0.3371, 0, 0.7001]], "relaxed_in": "r²SCAN", "starting_structure": "a calculated one from the Alexandria database"}, "values": {"mean_charges_e": {"Ba": 1.04, "Mg": 0.79, "Zn": -2.17}, "charges_of_unlike_sites_e": {"Ba1": 1.14, "Ba2": 0.98, "Mg1": 0.48, "Mg2": 0.8, "Mg3": 0.94, "Mg4": 0.8, "Zn1": -2.1, "Zn2": -2.24}, "mean_basin_volumes_Å3": {"Ba": 30.2, "Mg": 16.2, "Zn": 43.5}}, "ground_state": {"method": "r²SCAN", "program": "our DFT code", "energy_above_hull_meV_per_atom": 44, "magnetic_order": "none"}, "run_times": {"this_property": ["Our DFT code, r²SCAN single point with Bader charges (14 atoms, 240 k-points): 20 s on 16 vCPUs (AMD EPYC)."]}}